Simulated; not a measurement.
{"formula": "SrSiO3", "space_group": "P-1", "property": "Seebeck coefficient against doping and temperature", "of": {"carriers": "electrons"}, "method": {"name": "Boltzmann equation at a constant relaxation time, on HSE06's bands with spin–orbit coupling, as our own script fitted them to its levels and r²SCAN's", "program": "The DFT code and BoltzTraP2 26.3.1", "known_error": "In our only tests with gaps over 1 eV in r²SCAN, on three oxides and TiCoSb, whose gaps reach 2.2 eV, it fell short of all 14 measured coefficients, typically by a third. Our checks add no k-points between the lines that a note describes, so a value can occasionally be off by several times what they show, above all where many bands cross near an edge, as in a supercell."}, "notes": ["Each mass is that of one parabolic band with as many electrons and the same conductivity or Seebeck coefficient.", "The values without an axis are for grains of all orientations side by side. In so low a symmetry the axes are the conductivity's principal ones, which are found anew at each doping and temperature.", "While one sign of carrier conducts, the coefficient depends on how the relaxation time changes with energy, and not on its length. The second set of values has scattering in proportion to the density of states, which in doped crystals missed measurements by more, nearly always falling short, and sometimes had the wrong sign.", "The highest power factor is sought among the dopings of 10¹⁷ to 10²¹ per cm³ that give the coefficient the carriers' own sign, and leave the Fermi level within 0.5 eV of the gap.", "Doping only moves the Fermi level in the static crystal's bands, which is crude at 10²¹ per cm³. Phonon drag and polarons are left out, and whether the crystal can be so doped or so heated isn't calculated.", "The remaining notes are on the crystal's structure and ground state.", "A real form can lie above another if it is made at high pressure or temperature. DFT can also misrank two forms, as r²SCAN puts rutile above anatase, and hcp Co above bcc.", "The gap in r²SCAN is typically 20 to 30% too narrow, by our tests."], "caution": "Some of these results are doubtful; see the notes after them.", "structure": {"cell": {"a": 6.944, "b": 6.957, "c": 9.705, "alpha": 69.54, "beta": 83.24, "gamma": 75.49}, "sites": [["Sr", "2i", 0.0789, 0.4124, 0.3373], ["Sr", "2i", 0.2402, 0.251, 0.9976], ["Sr", "2i", 0.4127, 0.7704, 0.349], ["Si", "2i", 0.0445, 0.0179, 0.7044], ["Si", "2i", 0.2691, 0.7698, 0.9786], ["Si", "2i", 0.3849, 0.6636, 0.7071], ["O", "2i", 0.0318, 0.7413, 0.3943], ["O", "2i", 0.1335, 0.6034, 0.0554], ["O", "2i", 0.1363, 0.1009, 0.2611], ["O", "2i", 0.1373, 0.9937, 0.862], ["O", "2i", 0.2342, 0.8939, 0.622], ["O", "2i", 0.2731, 0.4756, 0.7377], ["O", "2i", 0.3822, 0.8371, 0.0824], ["O", "2i", 0.4254, 0.3718, 0.4004], ["O", "2i", 0.4403, 0.6866, 0.8612]], "relaxed_in": "r²SCAN", "starting_structure": "a calculated one from the Materials Project"}, "values": {"net_doping_per_cm3": [1e+18, 1e+19, 1e+20, 1e+21], "seebeck_coefficient_microvolt_per_K": {"300 K": [-398, -208, -66, null], "600 K": [-488, -293, -120, null], "900 K": [-541, -344, -161, null]}, "seebeck_coefficient_with_scattering_by_density_of_states_microvolt_per_K": {"300 K": [-353, -167, -42, null], "600 K": [-440, -246, -83, null], "900 K": [-491, -295, -116, null]}, "seebeck_coefficient_by_axis_microvolt_per_K": {"best conducting": {"300 K": [-398, -208, -66, null], "600 K": [-489, -294, -122, null], "900 K": [-544, -347, -164, null]}, "second": {"300 K": [-398, -208, -66, null], "600 K": [-488, -293, -120, null], "900 K": [-542, -345, -162, null]}, "third": {"300 K": [-398, -207, -65, null], "600 K": [-487, -291, -118, null], "900 K": [-538, -341, -156, null]}}, "conductivity_over_relaxation_time_1e18_per_ohm_m_s": {"300 K": [0.058, 0.58, 5.5, null], "600 K": [0.056, 0.56, 5.4, null], "900 K": [0.054, 0.54, 5.2, null]}, "conductivity_over_relaxation_time_by_axis_1e18_per_ohm_m_s": {"best conducting": {"300 K": [0.063, 0.63, 6.0, null], "600 K": [0.061, 0.61, 5.9, null], "900 K": [0.06, 0.6, 5.8, null]}, "second": {"300 K": [0.057, 0.56, 5.4, null], "600 K": [0.055, 0.55, 5.2, null], "900 K": [0.053, 0.53, 5.1, null]}, "third": {"300 K": [0.055, 0.55, 5.2, null], "600 K": [0.053, 0.53, 5.0, null], "900 K": [0.051, 0.5, 4.8, null]}}, "fermi_level_above_the_conduction_band_bottom_eV": {"300 K": [-0.05, 0.02, 0.16, null], "600 K": [-0.16, -0.04, 0.14, null], "900 K": [-0.29, -0.11, 0.12, null]}, "conductivity_mass_in_electron_masses": {"300 K": [0.48, 0.49, 0.51, null], "600 K": [0.5, 0.5, 0.52, null], "900 K": [0.52, 0.52, 0.54, null]}, "seebeck_mass_in_electron_masses": {"300 K": [0.48, 0.48, 0.48, null], "600 K": [0.48, 0.48, 0.49, null], "900 K": [0.48, 0.48, 0.49, null]}, "highest_power_factor_over_relaxation_time_1e10_W_per_m_K2_s": {"300 K": 2.9, "600 K": 7.8, "900 K": 14}, "doping_at_that_power_factor_per_cm3": {"300 K": 3e+19, "600 K": 8e+19, "900 K": 1e+20}, "seebeck_coefficient_at_that_power_factor_microvolt_per_K": {"300 K": -131, "600 K": -135, "900 K": -142}, "gap_of_these_bands_eV": 6.19}, "ground_state": {"method": "r²SCAN", "program": "dft", "energy_above_hull_meV_per_atom": 16, "magnetic_order": "none"}, "notes_on_the_results": {"notes": ["The bands are r²SCAN's, corrected by a fit to HSE06's own levels at 37 k-points. Near the edges the fit misses a point that is left out of it by about 1 meV, on average.", "The bands have a gap of 6.19 eV, against a gap of 5.15 eV in r²SCAN with spin–orbit coupling.", "Within 0.3 eV of their bottom, the conduction bands have minima at Γ (one valley).", "The sums count the calculated bands' states within 1.2 eV of the band edges, with BoltzTraP2's limit on the Fermi function's argument (fd._FD_XMAX) set to 60. For the second set, our script finds the mean squared velocity at each energy in bins of 0.005 meV, on up to eight randomly shifted k-meshes.", "BoltzTraP2 interpolated the bands from 506 k-points that symmetry leaves distinct, and misses further points near the edges by about 1 meV. The crystal's lattice planes lie up to 9.1 Å apart, so each k-point near a band edge was put on a line of 12 across the zone, at right angles to those planes. As a check, the sums were repeated with lines of half as many, and with a Fourier series that is smoother from one line to the next, each time with other random shifts. That changes the given tables of Seebeck coefficients and conductivities by 1% or less, with a coefficient's size taken as at least 86 μV/K and at most 500.", "A null Seebeck coefficient at one doping is where the Fermi level would lie over 0.5 eV beyond the gap, which wasn't calculated.", "The remaining notes are on the crystal's structure and ground state.", "The crystal lies 16 meV per atom above another structure of this formula, a measured one (COD 2006166) in space group C2/c."]}, "run_times": {"this_property": ["r²SCAN+SOC single point with band energies, 9 runs (30 atoms, 24 k-points): from 24 s (bands at 7 k-points) to 5.0 min (bands at 73 k-points) on 16 vCPUs, summing to 19 min.", "Gaussian-process model of a hybrid's correction to the bands, 3 runs: 1 to 2 s each on 4 vCPUs (Intel Xeon), summing to 4 s.", "HSE06+SOC single point with band energies, 4 runs (30 atoms, 12 k-points, light settings): from 1.7 min (bands at 6 k-points) to 2.1 min (bands at 9 k-points) on 32 vCPUs (AMD EPYC), summing to 7.5 min.", "BoltzTraP2, band interpolation and Boltzmann transport, 3 runs (30 atoms, 18 bands): from 26 s (506 irreducible k-points) to 28 s (254 irreducible k-points) on 4 vCPUs (AMD EPYC), summing to 82 s.", "BoltzTraP2, band interpolation and search for valleys (30 atoms, 18 bands, 146 irreducible k-points): 3 s on 4 vCPUs (AMD EPYC).", "Together these used 9.3 vCPU-hours."]}}